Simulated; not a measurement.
{"formula": "Ti4Zn5Al2", "space_group": "P2/m", "property": "plasma frequency and Fermi velocity", "method": {"name": "r²SCAN", "program": "The DFT code and BoltzTraP2 26.3.1", "known_error": "In our tests on 28 metals, its plasma frequencies missed the measured ones by 13% in the median and were mostly too high, most of all in the magnets Fe and FeSn, at 1.7 and 2.6 times the measured."}, "notes": ["BoltzTraP2 interpolated the bands from 1276 irreducible k-points. The sums over the Fermi surface are at 300 K, without spin–orbit coupling. The plasma frequency is Drude's, unscreened. All electrons are taken to have one mean free path λ, which isn't calculated. Correlations that make electrons heavier are left out.", "These are the figures of the magnetic order that is given, and can change much with that order.", "The remaining notes are on the crystal's structure and ground state.", "r²SCAN can give a metal moments that are too large, or that the real one lacks, and can choose the wrong order."], "caution": "The crystal's structure or ground state is in some doubt; see the notes after the results.", "values": {"plasma_frequency_eV": 2.33, "rms_fermi_velocity_1e5_m_per_s": 2.63, "resistivity_times_mean_free_path_1e-16_ohm_m2": 27.6, "lowest_plasma_frequency_eV": 1.68, "highest_plasma_frequency_eV": 3.07, "resistivity_times_mean_free_path_along_best_axis_1e-16_ohm_m2": 17.6, "resistivity_times_mean_free_path_along_worst_axis_1e-16_ohm_m2": 46.2}, "structure": {"cell": {"a": 6.746, "b": 2.858, "c": 8.937, "beta": 93.72}, "sites": [["Ti", "2m", 0.1977, 0, 0.5514], ["Ti", "2m", 0.3541, 0, 0.0979], ["Zn", "1b", 0, 0.5, 0], ["Zn", "2n", 0.0746, 0.5, 0.2855], ["Zn", "2n", 0.2932, 0.5, 0.8301], ["Al", "2n", 0.4463, 0.5, 0.3614]], "relaxed_in": "r²SCAN", "starting_structure": "a calculated one from the Alexandria database"}, "ground_state": {"method": "r²SCAN", "program": "dft", "energy_above_hull_meV_per_atom": 107, "magnetic_order": "antiferromagnetic", "kind_of_order_is_decided_in_this_method": false}, "notes_on_the_results": {"notes": ["The plasma frequency is 3.07 eV along b, 2.00 at 23° from [101] and 1.68 at 7° from [10−1], with a root mean square of 2.33. On their own k-mesh, these sums have 0.47 states per eV and atom at the Fermi level.", "The resistivity times λ is 17.6 × 10⁻¹⁶ Ω m² along b, 33.0 at 22° from [101] and 46.2 at 6° from [10−1], with a harmonic mean of 27.6.", "The remaining notes are on the crystal's structure and ground state.", "The magnetic order is undecided, since the lowest states are too close to rank with confidence."]}, "run_times": {"this_property": ["r²SCAN single point with band energies, 9 runs (22 atoms, 288 k-points, spin-polarised): from 39 s (bands at 70 k-points) to 3.6 min (bands at 169 k-points) on 16 vCPUs, summing to 17 min.", "BoltzTraP2, band interpolation and Boltzmann transport, 4 runs (22 atoms, 24 bands): from 5 s (70 irreducible k-points) to 15 s (1,276 irreducible k-points) on 4 vCPUs (Intel Xeon), summing to 34 s.", "Together these used 4.5 vCPU-hours."]}}